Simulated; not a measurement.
{"formula": "C7H9NO3", "space_group": "P2_1/c", "property": "Bader charges", "method": {"name": "r²SCAN+rVV10, with Bader's analysis of the density", "program": "our DFT code", "known_error": "In our tests on over 100 crystals, our DFT code's and VASP's mean charges of an element differed by 0.01 e in the median, and by about 0.3 e at most, in perchlorates, where our DFT code's match a calculation with all the electrons."}, "notes": ["Sites are numbered by element in the order of the structure's list, and are given only where an element's atoms differ by 0.05 e or more.", "A Bader charge is not an oxidation state: in a salt it's usually smaller, and in an alloy it also counts how the atoms share the space.", "Our own script averages the atoms' charges, and gives any maximum of the density on a bond between two like atoms of a non-metal or metalloid to those atoms.", "The remaining notes are on the crystal's structure and ground state.", "In a crystal of molecules, the gap in r²SCAN+rVV10 was typically 35 to 45% narrower than by G₀W₀ in our tests."], "structure": {"cell": {"a": 6.035, "b": 19.701, "c": 7.591, "beta": 126.93}, "sites": [["C", "4e", 0.0142, 0.153, 0.1017], ["C", "4e", 0.0678, 0.5653, 0.6725], ["C", "4e", 0.0809, 0.6997, 0.3209], ["C", "4e", 0.1699, 0.6161, 0.5914], ["C", "4e", 0.366, 0.7107, 0.4399], ["C", "4e", 0.4474, 0.1749, 0.8682], ["C", "4e", 0.4578, 0.6273, 0.709], ["H", "4e", 0.0631, 0.2265, 0.3324], ["H", "4e", 0.1248, 0.589, 0.1925], ["H", "4e", 0.2344, 0.1434, 0.1923], ["H", "4e", 0.2146, 0.5091, 0.2867], ["H", "4e", 0.2257, 0.1821, 0.7753], ["H", "4e", 0.2291, 0.5381, 0.0786], ["H", "4e", 0.4605, 0.5639, 0.3397], ["H", "4e", 0.441, 0.7471, 0.3794], ["H", "4e", 0.4688, 0.0635, 0.5787], ["O", "4e", 0.1858, 0.0517, 0.9386], ["O", "4e", 0.2488, 0.5375, 0.858], ["O", "4e", 0.3547, 0.0929, 0.6065], ["N", "4e", 0.2558, 0.5503, 0.2231]], "relaxed_in": "r²SCAN+rVV10", "starting_structure": "a measured one from the Crystallography Open Database"}, "values": {"mean_charges_e": {"C": 0.3, "H": 0.32, "O": -1.26, "N": -1.21}, "charges_of_unlike_sites_e": {"C1": -0.05, "C2": 1.71, "C3": -0.05, "C4": -0.04, "C5": -0.06, "C6": -0.02, "C7": 0.58, "H1": 0.05, "H2": 0.46, "H3": 0.07, "H4": 0.53, "H5": 0.06, "H6": 0.52, "H7": 0.52, "H8": 0.06, "H9": 0.65, "O1": -1.28, "O2": -1.27, "O3": -1.23}, "mean_basin_volumes_Å3": {"C": 10.0, "H": 4.4, "O": 16.2, "N": 15.6}}, "ground_state": {"method": "r²SCAN+rVV10", "program": "our DFT code", "energy_above_hull_meV_per_atom": 122, "magnetic_order": "none"}, "notes_on_the_results": {"notes": ["The basins leave out 3% of the cell, where the density is under 0.001 electrons per bohr³."]}, "run_times": {"this_property": ["Our DFT code, r²SCAN+rVV10 single point with Bader charges (80 atoms, 50 k-points): 49 s on 16 vCPUs (Intel Xeon)."]}}